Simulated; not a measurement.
{"formula": "CaPaCl6", "space_group": "C2/m", "property": "electric field gradients and quadrupole couplings", "method": {"name": "r²SCAN+rVV10", "program": "dft", "known_error": "In our tests on 74 crystals, none a known magnet or with a U, 83 quadrupole couplings lay typically 10% from the measured ones, but small ones can be far off, and in four salts with nearly degenerate d orbitals Fe's Mössbauer splittings were mostly 1.6 to 3 times too large."}, "notes": ["The gradients are for atoms at rest. Vzz is the tensor's principal value of largest size. A coupling is the size of eQVzz/h, for the isotope's tabulated quadrupole moment Q (Stone, IAEA, INDC(NDS)-0833, 2021). A site's number counts its element's sites in the structure's order.", "Spin–orbit coupling is left out, which can move the gradients at and beside Pa. In our tests it moved some heavy elements' by next to nothing, and Bi's in Bi₂Se₃ by over half.", "The gradients are those of the magnetic state, whose order, uneven filling of the orbitals or slight distortion can give a site a gradient or an asymmetry that the structure's symmetry forbids. Where it makes a site's atoms differ, the largest is given. An NQR line leaves out the hyperfine field of that order, which would split it.", "The remaining notes are on the crystal's structure and ground state.", "Few compounds of Pa have been made, so a missing competing phase is likelier than usual.", "A partly filled 5f shell has several states in r²SCAN, and a calculation can end in one that is up to 0.1 eV per atom above the lowest, with another gap and another ranking of the magnetic orders.", "r²SCAN puts the filled 5f levels of protactinium too high and the empty ones too low, so the real gap may be much wider than r²SCAN's, as it was by 1.5 to 2 eV in our tests of three dioxides.", "With spin–orbit coupling a gap in r²SCAN+rVV10 is usually too narrow, so it needn't be nearer the real one than the gap without.", "r²SCAN+rVV10 can choose the wrong magnetic order, or give one to a crystal that really has none."], "caution": "Some of these results are doubtful; see the notes after them.", "structure": {"cell": {"a": 6.723, "b": 10.93, "c": 6.712, "beta": 105.83}, "sites": [["Ca", "2a", 0, 0, 0], ["Pa", "2d", 0, 0.5, 0.5], ["Cl", "4i", 0.2475, 0, 0.7399], ["Cl", "8j", 0.2395, 0.3368, 0.7474]], "relaxed_in": "r²SCAN+rVV10", "starting_structure": "a calculated one from the Open Quantum Materials Database"}, "values": {"sites": {"Ca": {"Vzz_1e21_V_per_m2": -1.14, "asymmetry": 0.15, "isotope": "43Ca", "quadrupole_coupling_size_MHz": 1.12, "highest_NQR_line_MHz": 0.24}, "Pa": {"Vzz_1e21_V_per_m2": null}, "Cl1": {"Vzz_1e21_V_per_m2": 6.4, "asymmetry": 0.07, "Vzz_axis": "along its bonds to Ca and Pa", "isotope": "35Cl", "quadrupole_coupling_size_MHz": 12.6, "highest_NQR_line_MHz": 6.32}, "Cl2": {"Vzz_1e21_V_per_m2": -3.66, "asymmetry": 0.61, "Vzz_axis": "at 90° to its shortest bond (to Pa)", "isotope": "35Cl", "quadrupole_coupling_size_MHz": 7.23, "highest_NQR_line_MHz": 3.83}}}, "ground_state": {"method": "r²SCAN+rVV10", "program": "dft", "energy_above_hull_meV_per_atom": 39, "magnetic_order": "ferromagnetic", "kind_of_order_is_decided_in_this_method": false}, "notes_on_the_results": {"notes": ["In 10²¹ V/m², Vzz comes out as −13.3 (asymmetry 0.94) at Pa. That isn't given as a value, since the f shell may be partly filled, and this calculation can't be relied on for which of its orbitals are filled.", "By Löwdin's projections, Cl1's p orbital along the axis of Vzz holds 1.72 electrons, and the two across it 1.84 each on average; Cl2's p orbital along the axis of Vzz holds 1.84 electrons, and the two across it 1.77 each on average. These counts move charge from anions to cations, so they compare only between sites with like neighbours, and to about 0.03 electron. In our tests an imbalance of under 0.2 electron followed the gradient poorly.", "Where the asymmetry is near 1, Vzz's sign and axis say little.", "The remaining notes are on the crystal's structure and ground state.", "Another structure of this formula, one from Alexandria in space group R-3, lies 16 meV per atom below the crystal.", "The ground state's moments on protactinium are the spins alone, without the orbital moments that spin–orbit coupling brings. The real moments on protactinium, and their order, may be quite different, or they may vanish.", "The magnetic order is undecided, since the lowest states are too close to rank with confidence.", "The gap depends on the order: in r²SCAN+rVV10 and on the same k-points, another state, with opposed spins and no net moment, has a gap that is 0.07 eV wider."]}, "run_times": {"this_property": ["r²SCAN+rVV10 single point with electric field gradients (8 atoms, 192 k-points, spin-polarised): 25 s on 16 vCPUs (AMD EPYC).", "r²SCAN+rVV10 single point (8 atoms, 192 k-points, spin-polarised): 24 s on 16 vCPUs (AMD EPYC).", "Together these used 13 vCPU-minutes."]}}